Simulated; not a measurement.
{"material": "amorphous Si₅₁H₄₉ at 1.983 g/cm³", "family": "covalent amorphous films", "design": {"base": "Si", "second": "H", "second_percent": 49, "third": null, "third_percent": 0, "fourth": null, "fourth_percent": 0, "packing": 98}, "nominal_atomic_percent": {"H": 49.0, "Si": 51.0}, "method": "One cell of this glass, which learned potentials quenched from the melt and DFT then relaxed. One cell's values scatter about the glass's. Springs hindered gas molecules from forming while it was hot, and where there is Si they also hinder any O from bonding to C or H. The density is an input. So fast a quench leaves far more dangling bonds than a real film has, and the composition may really crystallise or unmix. VASP then calculated the cells in r²SCAN+rVV10 at one k-point, without spin. A learned potential proposes how the ions follow a strain or a field, and directions in which it slides are pinned. That can leave one cell's modulus a fifth too high. The moduli are Voigt's averages, an upper bound. Neighbours are counted within 0.4 Å of the sum of their covalent radii but not across four-membered rings, and their means are over the atoms other than hydrogen. The mean bond length averages each kind of bond's median, and leaves out bonds to hydrogen. The formation energy is from the elements' crystals and molecules, with no correction. The electrons' responses are plain r²SCAN's. The spectrum is of independent electrons on a finer mesh, with the empty bands raised by HSE06's shift. The index is at 633 nm, from ε∞ in a finite field, with that spectrum's dispersion.", "check_against_measurements": {"summary": "Against measurements on deposited films, at their measured densities, this method's mean error, and its root-mean-square error in a change, were: Young's modulus 15% high and 31% (9 cases, and 4 with no value); index 31% high and 76% (10 cases, and 7 with no value); dielectric constant κ 4% low and 23% (13 cases, and 1 with no value). Over amorphous materials of all sorts, they were 1% high and 2% for 50 bond lengths, and 1% high and 13% for 53 coordination numbers. The index did no better than predicting no change. No formation energy or thermal conductivity was compared.", "properties": {"Young's modulus": {"bar": "missed, with an error in a change of 31%, against a bar of 22% and 143% for predicting no change", "least_change_taken_as_resolved": "37%"}, "dielectric constant κ": {"bar": "missed, with an error in a change of 23%, against a bar of 15% and 40% for predicting no change", "least_change_taken_as_resolved": "27%"}, "mean bond length": {"bar": "missed, with an error in a change of 2.7% among films, against a bar of 2% and 22% for predicting no change", "least_change_taken_as_resolved": "4%"}, "mean coordination number": {"bar": "missed, with an error in a change of 13% (15% among films), against a bar of 10% and 69% for predicting no change", "least_change_taken_as_resolved": "17%"}}, "failed": {"refractive index": "an error in a change of 76%, against a bar of 3.5% and 18% for predicting no change"}}, "atoms_in_the_cell": {"H": 74, "Si": 77}, "density_g_per_cm3": 1.983, "youngs_modulus_gpa": 73.533, "mean_coordination": 4.0, "mean_bond_length_angstrom": 2.327, "formation_energy_ev_per_atom": 0.186, "pressure_gpa": 4.955, "static_dielectric_constant": 10.554, "refractive_index": 3.122, "bulk_modulus_gpa": 55.193, "shear_modulus_gpa": 28.77, "electronic_dielectric_constant": 8.238, "hse06_gap_between_levels_at_gamma_ev": 1.622, "failures": [], "structure_from_the_learned_potential": {"cubic_cell_side_angstrom": 12.327, "positions_angstrom": {"H": [[0.548, 1.052, 5.453], [3.449, 3.719, 0.037], [5.815, 8.388, 11.335], [2.304, 7.513, 9.636], [1.351, 1.188, 3.35], [0.52, 12.096, 2.454], [5.741, 1.472, 5.037], [10.524, 8.825, 1.319], [5.136, 1.143, 9.4], [7.039, 2.632, 3.375], [6.979, 2.641, 9.314], [3.958, 0.694, 5.929], [0.949, 5.728, 6.281], [2.07, 5.637, 8.016], [10.304, 7.671, 9.633], [7.89, 11.516, 5.434], [6.266, 9.541, 5.042], [9.889, 10.729, 12.072], [10.102, 9.201, 3.308], [1.56, 4.572, 11.499], [1.564, 3.549, 6.766], [5.712, 0.484, 7.323], [0.773, 8.111, 7.065], [6.036, 2.258, 1.388], [11.54, 0.776, 4.18], [8.401, 3.272, 10.445], [6.43, 1.932, 11.394], [2.852, 7.14, 2.003], [1.417, 2.421, 11.802], [4.92, 3.292, 10.365], [1.577, 11.732, 6.743], [10.652, 10.35, 9.143], [3.172, 4.587, 3.089], [2.708, 2.391, 4.996], [10.76, 3.539, 9.163], [7.496, 1.243, 7.872], [7.631, 2.702, 5.685], [4.488, 2.499, 2.938], [2.189, 1.582, 7.203], [5.733, 9.027, 9.04], [6.358, 4.691, 9.127], [8.231, 9.213, 6.015], [4.912, 6.201, 2.913], [8.328, 6.339, 1.618], [10.411, 1.907, 10.496], [5.111, 8.001, 2.275], [7.355, 0.353, 3.185], [10.306, 11.965, 10.175], [2.766, 8.155, 7.819], [7.993, 4.034, 2.124], [8.716, 0.324, 11.652], [7.932, 9.81, 4.119], [11.836, 10.532, 11.321], [10.236, 8.043, 5.98], [2.51, 3.763, 9.439], [2.188, 11.98, 4.451], [4.32, 6.619, 6.985], [0.546, 0.357, 0.28], [2.876, 1.732, 9.84], [2.381, 10.018, 5.843], [5.94, 4.245, 2.197], [0.54, 4.143, 9.436], [4.598, 8.911, 6.527], [8.463, 7.655, 3.426], [1.328, 8.8, 2.237], [5.919, 7.536, 4.895], [7.221, 3.908, 0.135], [7.915, 0.286, 9.772], [3.192, 0.548, 3.318], [4.135, 10.226, 4.467], [2.265, 10.213, 8.023], [3.706, 2.076, 11.894], [8.826, 11.058, 2.472], [2.435, 3.015, 2.28]], "Si": [[11.031, 10.79, 6.045], [6.703, 6.422, 5.492], [10.691, 6.731, 5.423], [8.319, 8.973, 7.477], [9.839, 12.151, 2.125], [7.015, 2.458, 0.31], [5.438, 11.684, 11.629], [8.942, 1.184, 0.503], [0.894, 7.32, 10.042], [10.428, 0.825, 9.31], [10.546, 9.512, 7.921], [2.605, 9.069, 2.956], [9.613, 3.29, 6.693], [4.134, 6.203, 10.411], [8.74, 10.002, 11.483], [9.2, 12.142, 5.76], [0.04, 3.925, 3.935], [0.279, 5.782, 2.559], [4.56, 3.602, 7.365], [2.518, 7.397, 4.602], [0.287, 0.097, 6.552], [8.995, 4.622, 10.253], [3.742, 5.161, 0.131], [5.432, 10.751, 4.968], [11.211, 5.773, 7.459], [0.15, 1.349, 8.474], [3.287, 1.965, 6.295], [3.569, 7.854, 6.631], [9.467, 7.938, 10.832], [3.859, 0.782, 0.26], [1.895, 10.543, 4.544], [8.933, 1.245, 7.553], [3.237, 11.217, 8.516], [8.683, 6.346, 4.29], [5.873, 10.595, 1.29], [4.308, 1.084, 2.529], [5.421, 5.532, 1.694], [7.153, 6.811, 0.843], [10.096, 1.056, 4.036], [3.141, 4.891, 8.715], [12.088, 7.812, 8.114], [1.472, 4.499, 5.633], [9.051, 5.186, 7.99], [5.184, 11.439, 7.183], [10.717, 2.402, 12.043], [7.298, 11.374, 10.283], [1.979, 6.375, 1.075], [3.313, 5.205, 4.431], [7.575, 9.103, 0.97], [12.057, 9.843, 4.148], [4.32, 8.939, 1.454], [2.004, 0.545, 9.661], [9.124, 4.68, 2.81], [1.115, 2.419, 2.588], [6.036, 12.005, 3.112], [10.676, 5.618, 1.361], [10.155, 3.334, 4.389], [0.457, 1.829, 0.434], [5.339, 4.579, 5.416], [0.515, 5.081, 10.588], [3.829, 10.372, 10.587], [6.582, 10.123, 8.487], [4.322, 8.315, 11.459], [0.16, 7.501, 4.156], [2.244, 11.647, 11.683], [6.484, 2.712, 4.734], [0.504, 10.292, 0.078], [8.664, 9.268, 2.973], [11.896, 11.027, 2.097], [7.797, 6.387, 11.035], [10.798, 7.694, 0.394], [11.588, 3.487, 7.913], [10.837, 4.615, 11.624], [7.447, 6.825, 7.613], [5.522, 2.564, 9.22], [0.73, 7.999, 12.213], [6.211, 6.143, 9.448]]}}, "structure_relaxed_by_dft": {"cubic_cell_side_angstrom": 12.327, "positions_angstrom": {"H": [[0.435, 1.153, 5.498], [3.566, 3.707, 0.18], [5.843, 8.436, 11.313], [2.248, 7.379, 9.695], [1.19, 1.207, 3.746], [0.492, 12.185, 2.412], [5.611, 1.485, 4.999], [10.429, 8.493, 1.464], [5.113, 1.129, 9.344], [6.94, 2.624, 3.316], [7.063, 2.528, 9.179], [3.814, 0.722, 5.935], [1.074, 5.935, 6.447], [2.083, 5.576, 8.169], [10.335, 7.656, 9.625], [7.875, 11.463, 5.158], [6.496, 9.701, 5.165], [9.903, 10.751, 12.041], [10.087, 9.325, 3.313], [1.529, 4.818, 11.608], [1.558, 3.674, 6.878], [5.585, 0.438, 7.239], [0.796, 8.147, 7.081], [6.362, 2.042, 1.5], [11.544, 0.772, 4.139], [8.115, 3.379, 10.521], [6.504, 1.902, 11.472], [2.844, 7.142, 2.074], [1.51, 2.942, 0.044], [5.087, 3.29, 10.363], [1.502, 11.769, 6.687], [10.7, 10.405, 9.076], [3.173, 4.668, 3.114], [2.687, 2.546, 5.055], [10.847, 3.617, 9.215], [7.366, 1.114, 7.62], [7.584, 2.625, 5.615], [4.52, 2.513, 2.779], [2.092, 1.692, 7.259], [5.698, 8.96, 8.956], [6.445, 4.669, 9.106], [8.251, 9.175, 5.959], [5.061, 6.206, 3.023], [8.461, 6.41, 1.553], [9.396, 1.973, 9.964], [5.128, 7.917, 2.159], [7.223, 0.336, 3.162], [10.071, 11.935, 10.02], [2.79, 8.163, 7.891], [7.976, 4.024, 2.212], [8.594, 0.204, 11.645], [7.835, 9.775, 4.074], [11.818, 10.491, 11.276], [10.253, 8.105, 5.973], [2.669, 3.668, 9.575], [2.21, 12.068, 4.398], [4.251, 6.543, 6.991], [1.407, 0.749, 0.765], [2.805, 1.729, 9.776], [2.469, 10.115, 5.797], [5.995, 4.229, 2.186], [0.724, 4.092, 9.53], [4.656, 8.819, 6.563], [8.546, 7.694, 3.357], [1.356, 8.87, 2.21], [5.977, 7.574, 4.898], [7.248, 3.895, 0.246], [7.819, 0.244, 9.639], [3.029, 0.628, 3.06], [4.337, 9.772, 4.41], [2.086, 10.189, 7.99], [3.7, 2.072, 11.73], [8.774, 11.134, 2.448], [2.482, 2.981, 2.783]], "Si": [[10.997, 10.81, 5.971], [6.748, 6.434, 5.478], [10.702, 6.788, 5.414], [8.314, 8.977, 7.436], [9.823, 12.235, 2.048], [7.205, 2.42, 0.341], [5.408, 11.622, 11.512], [9.169, 1.184, 0.279], [0.814, 7.289, 10.072], [10.2, 0.899, 9.32], [10.544, 9.541, 7.875], [2.638, 9.136, 2.941], [9.546, 3.215, 6.749], [4.195, 6.182, 10.454], [8.774, 10.005, 11.435], [9.144, 12.112, 5.567], [0.022, 4.072, 4.139], [0.264, 5.749, 2.532], [4.572, 3.605, 7.392], [2.522, 7.461, 4.602], [0.202, 0.14, 6.548], [9.011, 4.545, 10.345], [3.816, 5.168, 0.208], [5.4, 10.666, 4.932], [11.201, 5.773, 7.446], [12.324, 1.32, 8.518], [3.21, 2.013, 6.341], [3.559, 7.829, 6.679], [9.528, 7.936, 10.84], [3.896, 0.785, 0.103], [1.93, 10.63, 4.512], [8.83, 1.098, 7.402], [3.095, 11.174, 8.468], [8.723, 6.4, 4.228], [5.835, 10.587, 1.218], [4.246, 1.105, 2.382], [5.507, 5.56, 1.762], [7.227, 6.82, 0.842], [10.115, 1.114, 3.964], [3.184, 4.835, 8.821], [12.08, 7.826, 8.103], [1.49, 4.673, 5.779], [9.056, 5.115, 8.056], [5.047, 11.391, 7.131], [11.189, 1.829, 11.692], [7.282, 11.321, 10.212], [2.014, 6.369, 1.11], [3.318, 5.263, 4.465], [7.579, 9.129, 0.922], [12.099, 9.889, 4.116], [4.315, 8.892, 1.399], [1.914, 0.547, 9.648], [9.156, 4.665, 2.814], [1.114, 2.458, 2.978], [5.908, 11.979, 3.068], [10.725, 5.364, 1.25], [10.14, 3.377, 4.471], [0.616, 2.015, 0.797], [5.347, 4.594, 5.433], [0.435, 5.046, 10.626], [3.727, 10.345, 10.534], [6.517, 10.088, 8.411], [4.34, 8.327, 11.399], [0.156, 7.531, 4.094], [2.2, 11.677, 11.675], [6.418, 2.689, 4.69], [0.455, 10.326, 0.081], [8.664, 9.409, 2.924], [11.865, 11.093, 2.094], [7.869, 6.385, 11.036], [10.817, 7.52, 0.405], [11.572, 3.472, 7.911], [10.893, 4.13, 11.626], [7.498, 6.806, 7.616], [5.594, 2.529, 9.19], [0.727, 8.009, 12.252], [6.275, 6.118, 9.454]]}}, "run_times": ["melt and quenches on learned NEPs in LAMMPS, and an anneal on PET-MAD-S 1.6, 6 runs (151 atoms): 6,267 to 8,680 s each on 4 vCPUs (AMD EPYC, Intel Xeon).", "r²SCAN+rVV10 relaxation in VASP, 6 runs (151 atoms): 478 to 954 s each on 16 vCPUs (AMD EPYC).", "r²SCAN response to a field in VASP, 4 runs (151 atoms): 418 to 770 s each on 16 vCPUs (AMD EPYC, Intel Xeon).", "r²SCAN+rVV10 force constants in VASP, 4 runs (151 atoms): 453 to 715 s each on 16 vCPUs (AMD EPYC, Intel Xeon).", "r²SCAN+rVV10 elastic constants in VASP, 6 runs (151 atoms): 557 to 1,004 s each on 16 vCPUs (AMD EPYC).", "HSE06 levels in VASP, 4 runs (151 atoms): 67 to 82 s each on 16 vCPUs (AMD EPYC).", "r²SCAN optical spectrum in VASP, 4 runs (151 atoms): 163 to 344 s each on 16 vCPUs (AMD EPYC)."]}